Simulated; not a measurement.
{"formula": "BaY2TiN4", "space_group": "Cmcm", "property": "effective masses", "method": {"name": "r²SCAN without spin–orbit coupling or phonons, as the bare bands' conductivity masses, averaged over each edge's carriers at 300 K", "program": "The DFT code and BoltzTraP2 26.3.1", "known_error": "In our tests against HSE06 with spin–orbit coupling, r²SCAN's mean masses were 8% off for the electrons of 12 semiconductors and 13% off for the holes of nine, which were mostly too light."}, "notes": ["A carrier's mass is the harmonic mean over directions.", "The distance to the next band is the least at one k-point, among the states within 0.1 eV of the edge.", "Coordinates of k are in the reciprocal axes of the conventional cell.", "The remaining notes are on the crystal's structure and ground state.", "The gap in r²SCAN is typically 20 to 30% too narrow, by our tests."], "values": {"electron_mass_mₑ": 0.43, "electron_masses_by_direction_mₑ": {"along c": 0.4, "along b": 0.41, "along a": 0.5}, "electron_density_of_states_mass_mₑ": 0.87, "effective_density_of_conduction_states_at_300_K_per_cm3": 2e+19, "conduction_bottom_at": "zone-boundary point k = (0.5, 0.5, 0)", "distance_to_the_next_conduction_band_eV": 0.63, "hole_mass_mₑ": 1.0, "hole_masses_by_direction_mₑ": {"along c": 0.71, "along b": 1.1, "along a": 1.6}, "hole_density_of_states_mass_mₑ": 1.1, "effective_density_of_valence_states_at_300_K_per_cm3": 2.7e+19, "valence_top_at": "Γ", "distance_to_the_next_valence_band_eV": 0.19}, "structure": {"cell": {"a": 3.503, "b": 12.25, "c": 11.894}, "sites": [["Ba", "4c", 0, 0.0981, 0.25], ["Y", "8f", 0, 0.3701, 0.0388], ["Ti", "4c", 0, 0.8291, 0.25], ["N", "4a", 0, 0, 0], ["N", "4c", 0, 0.4063, 0.25], ["N", "8f", 0, 0.2551, 0.6187]], "relaxed_in": "r²SCAN", "starting_structure": "a calculated one from the Alexandria database"}, "ground_state": {"method": "r²SCAN", "program": "dft", "energy_above_hull_meV_per_atom": 58, "magnetic_order": "none"}, "run_times": {"this_property": ["r²SCAN single point with band energies, 6 runs (16 atoms, 48 k-points): from 10 s (bands at 50 k-points) to 18 s (bands at 320 k-points) on 16 vCPUs (AMD EPYC), summing to 85 s.", "BoltzTraP2, band interpolation and Boltzmann transport (16 atoms, 6 bands, 745 irreducible k-points): 20 s on 4 vCPUs (AMD EPYC).", "Together these used 24 vCPU-minutes."]}}